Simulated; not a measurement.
{"formula": "CsGeI3", "space_group": "R3m", "property": "relaxed structure and ground state", "method": {"name": "PBE", "program": "VASP 6.6.1", "in_general": "The crystal is relaxed with density functional theory in VASP, a plane-wave PAW code, using PBE, a GGA functional, with spin. DFT starts from a learned potential's guess (PET-MAD or PET-OMat) where that lies near the starting structure, and from the starting structure too where the guess goes far. A few collinear magnetic orders are tried wherever a moment survives, and the relaxation keeps the starting symmetry unless such an order lowers it. All this is at 0 K, for perfectly ordered crystals, without zero-point energy, spin–orbit coupling, a Hubbard U or long-range dispersion forces. VASP gives the energies, forces and stresses, and our own optimiser moves the atoms and the cell, with the stress corrected for the finite cutoff.", "caveats": ["Spin–orbit coupling, which is left out, may narrow this gap. In our tests on 207 iodides, pooled over methods from PBE and r²SCAN to hybrids and G₀W₀, it took 0.2 eV off the gap in the median, and up to 0.5."]}, "values": {"volume_Å3_per_atom": 45.91, "density_g_per_cm3": 4.24, "formation_energy_eV_per_atom": -0.849, "band_gap_eV": 1.09, "least_direct_gap_eV": 1.09, "magnetic_order": "none"}, "structure": {"cell": {"a": 8.519, "c": 10.956}, "sites": [["Cs", "3a", 0, 0, 0], ["Ge", "3a", 0, 0, 0.4685], ["I", "9b", 0.1642, 0.8358, 0.3429]], "relaxed_in": "PBE", "starting_structure": "a measured one from the Crystallography Open Database", "before_relaxation": {"space_group": "R3m", "cell": {"a": 8.358, "c": 10.61}, "sites": [["Cs", "3a", 0, 0, 0], ["Ge", "3a", 0, 0, 0.4706], ["I", "9b", 0.1639, 0.8361, 0.3391]]}}, "measured": ["Measured at an unlisted temperature: a = 8.358 Å and c = 10.610 Å (Stoumpos et al., Journal of the American Chemical Society, 2015; COD 4123710). The relaxed volume is 7.3% larger. In the measured cell, the relaxed fractional coordinates put every atom within 0.05 Å of its measured place."], "notes_on_the_results": {"notes": ["Relaxed CsGeI₃: space group R3m, 5 atoms in the primitive cell, 45.91 Å³ per atom, 4.24 g/cm³", "Neighbours: Cs has 12 I (6 at 4.26, 3 at 4.34 and 3 at 4.47 Å) [CsI₁₂ cuboctahedron]. Ge has 6 I (3 at 2.79 and 3 at 3.38 Å) [GeI₃ trigonal pyramid]. I has 2 Ge at 2.79 and 3.38 Å (167° apart) and 4 Cs (2 at 4.26, 1 at 4.34 and 1 at 4.47 Å).", "Formation energy: −0.849 eV per atom, from bcc Cs (space group Im-3m), Ge (space group Fd-3m) and solid I₂ (space group Cmce).", "Magnetism: no moments survive from a start with parallel spins.", "Band gap (PBE): 1.09 eV, direct, at the zone-boundary point k = (0, 0, 1.5). Spin–orbit coupling, which is left out, may narrow this gap. In our tests on 207 iodides, pooled over methods from PBE and r²SCAN to hybrids and G₀W₀, it took 0.2 eV off the gap in the median, and up to 0.5. Here k is in the reciprocal axes of the conventional cell."]}, "run_times": {"this_calculation": ["VASP, PBE single point (5 atoms, 3×3×3 k-mesh, spin-polarised, light settings): 15 s on 16 vCPUs (Intel Xeon).", "The learned potential PET-OMat, finite-difference Hessian to precondition DFT's relaxation, 3 runs (5 atoms): 11 to 12 s each on 4 vCPUs (AMD EPYC), summing to 34 s.", "VASP, PBE relaxation, 3 runs (5 atoms): from 51 s (3×3×3 k-mesh, 3 steps) to 2.0 min (108 k-points, 7 steps) on 16 vCPUs, summing to 3.8 min.", "VASP, PBE single point with band energies (5 atoms, 54 k-points, bands at 39 k-points): 31 s on 16 vCPUs (Intel Xeon).", "Together these used 76 vCPU-minutes."]}}